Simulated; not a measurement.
{"formula": "V8Al7", "space_group": "P4_2/mnm", "property": "electric field gradients and quadrupole couplings", "method": {"name": "r²SCAN", "program": "dft", "known_error": "In our tests on 74 crystals, none a known magnet or with a U, 83 quadrupole couplings lay typically 10% from the measured ones, but small ones can be far off, and in four salts with nearly degenerate d orbitals Fe's Mössbauer splittings were mostly 1.6 to 3 times too large."}, "notes": ["The gradients are for atoms at rest. Vzz is the tensor's principal value of largest size. A coupling is the size of eQVzz/h, for the isotope's tabulated quadrupole moment Q (Stone, IAEA, INDC(NDS)-0833, 2021). A site's number counts its element's sites in the structure's order.", "The gradients are those of the magnetic state, whose order, uneven filling of the orbitals or slight distortion can give a site a gradient or an asymmetry that the structure's symmetry forbids. Where it makes a site's atoms differ, the largest is given. An NQR line leaves out the hyperfine field of that order, which would split it.", "The remaining notes are on the crystal's structure and ground state.", "r²SCAN can give a metal moments that are too large, or that the real one lacks, and can choose the wrong order."], "caution": "Some of these results are doubtful; see the notes after them.", "structure": {"cell": {"a": 9.402, "c": 4.874}, "sites": [["V", "8i", 0.1189, 0.4671, 0], ["V", "8j", 0.1822, 0.1822, 0.2476], ["Al", "2a", 0, 0, 0], ["Al", "4f", 0.3923, 0.3923, 0], ["Al", "8i", 0.0647, 0.7314, 0]], "relaxed_in": "r²SCAN", "starting_structure": "a calculated one from the Open Quantum Materials Database"}, "values": {"sites": {"V1": {"Vzz_1e21_V_per_m2": -0.87, "asymmetry": 0.62, "isotope": "51V", "quadrupole_coupling_size_MHz": 1.09, "highest_NQR_line_MHz": 0.225}, "V2": {"Vzz_1e21_V_per_m2": 4.39, "asymmetry": 0.6, "isotope": "51V", "quadrupole_coupling_size_MHz": 5.52, "highest_NQR_line_MHz": 1.14}, "Al1": {"Vzz_1e21_V_per_m2": -2.93, "asymmetry": 0.25, "Vzz_axis": "at right angles to c", "isotope": "27Al", "quadrupole_coupling_size_MHz": 10.4, "highest_NQR_line_MHz": 3.08}, "Al2": {"Vzz_1e21_V_per_m2": -1.84, "asymmetry": 0.97, "Vzz_axis": "at right angles to c", "isotope": "27Al", "quadrupole_coupling_size_MHz": 6.51, "highest_NQR_line_MHz": 1.73}, "Al3": {"Vzz_1e21_V_per_m2": -1.03, "asymmetry": 0.24, "Vzz_axis": "at right angles to c", "isotope": "27Al", "quadrupole_coupling_size_MHz": 3.67, "highest_NQR_line_MHz": 1.09}}}, "ground_state": {"method": "r²SCAN", "program": "dft", "energy_above_hull_meV_per_atom": 113, "magnetic_order": "antiferromagnetic"}, "notes_on_the_results": {"notes": ["By Löwdin's projections, Al1's p orbital along the axis of Vzz holds 0.90 electrons, and the two across it 0.72 each on average; Al2's p orbital along the axis of Vzz holds 0.91 electrons, and the two across it 0.73 each on average; Al3's p orbital along the axis of Vzz holds 0.93 electrons, and the two across it 0.83 each on average. These counts move charge from anions to cations, so they compare only between sites with like neighbours, and to about 0.03 electron. In our tests an imbalance of under 0.2 electron followed the gradient poorly.", "At V1 and V2, a coarser mesh of k-points may change the gradient by up to a quarter, or by 0.04 × 10²¹ V/m² where it is small.", "Where the asymmetry is near 1, Vzz's sign and axis say little."]}, "run_times": {"this_property": ["r²SCAN single point with electric field gradients, 2 runs (30 atoms, spin-polarised): 83 s (160 k-points) and 2.8 min (224 k-points) on 16 vCPUs (Intel Xeon).", "r²SCAN single point (30 atoms, 250 k-points, spin-polarised): 3.1 min on 16 vCPUs (Intel Xeon).", "Together these used 1.9 vCPU-hours."]}}